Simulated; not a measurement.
{"property": "adsorption energy", "adsorbate": "BCl3", "adsorbate_name": "boron trichloride", "adsorbate_formula": "BCl3", "surface": "a free monolayer of h-BN", "series": ["Adsorption of chlorinating gases on a free monolayer of h-BN, changing the gas", "Adsorption of BCl3 on layered materials, changing the material"], "definition": "The energy of the slab with one adsorbate, less those of the relaxed clean slab and the free adsorbate, so that a negative one means binding. It has no zero-point, thermal or spin–orbit term.", "method": "Plane-wave PAW DFT, with a dipole correction and Gaussian smearing of 0.01 eV, extrapolated to none. r²SCAN+rVV10 relaxed the slabs at a cutoff of 570 eV with the Γ point. rev-vdW-DF2, RPBE-D3, HSE06-D3 and ωB97M-V are self-consistent single points on those structures, at 510 eV (570 for ωB97M-V). D3 is the dftd3 library's, with zero damping for RPBE and Becke–Johnson damping for HSE06. The free adsorbate is in a box, at Γ. The DFT code's cutoffs are the middle of a smooth edge, and its single points have its search for lower electronic states. The slab's runs have no spin, and that with the adsorbate was tested for a magnetic state.", "slab": "The sheet has the bulk crystal's lattice, and one atom is held so that it can't drift. Its cell has 25 B and 25 N, and one adsorbate on one side, which is 0.74 per nm².", "search": "The learned potential PET-MAD with D3 and another learned potential proposed poses from 208 starts and 48 further moves. DFT took a few steps in 10 trials, and went on to relax 4. The search was for the whole molecule, and didn't look for its reactions, whose products may lie much lower. Starts were put in contact, so a barrier may lie between the gas and a structure here.", "known_errors": "Against 9 measured energies of hydrocarbons, N₂ and CO on graphite or graphene, r²SCAN+rVV10 passed our check. It missed them by 0.01 eV on average (3% of their mean), and changes between like cases by 0.02 eV (7%). The other methods' errors in the energies were 6% in rev-vdW-DF2 and 6% in RPBE-D3. None of those adsorbates had B or Cl, so this case counts as unchecked. In 76 adsorptions of molecules on silicon and, less often, its oxide and nitride, mostly weak ones, the mean differences from our values corrected to CCSD(T) were 8% (0.05 eV) for r²SCAN+rVV10, 10% for rev-vdW-DF2, 12% for ωB97M-V, 15% for RPBE-D3 and 17% for HSE06-D3. In 70 random cases, two searches that were at least as thorough as this one differed by over 0.05 eV in five (by up to 1.2 eV, or about 50%), and in a sixth only one of them found a minimum with the molecule whole. So a lower structure is missed in a few per cent or more. In 25 cases, 1.3 to 2 times the area moved the energy by 0.02 eV on average (1%), and 0.19 at most. In 27 cases on nine crystalline faces, a slab half as thick again moved it by 0.01 eV on average (1%) and 0.08 at most, but on rutile TiO₂(110) the thickness moved it by up to 0.3 eV (12%).", "adsorption_energy_eV": {"r²SCAN+rVV10": -0.36, "rev-vdW-DF2": -0.34, "RPBE-D3": -0.31, "HSE06-D3": -0.39, "ωB97M-V": -0.42}, "agreement": "The 5 functionals agree on the sign. They span 0.11 eV, or 31% of r²SCAN+rVV10's value.", "in_r²SCAN+rVV10": {"geometry": {"about": "A bond here is a distance within 0.4 Å of the sum of two covalent radii, or 0.3 Å with H.", "binding": "No atom of it is within bonding distance of the surface, and it has no ordinary hydrogen bond.", "pair_that_comes_nearest_to_a_bond_ang": {"adsorbate Cl to surface B": 3.54}, "height_of_its_lowest_B_over_the_outermost_B_and_N_ang": 3.35, "its_most_changed_bonds_free_and_adsorbed_ang": {"B–Cl": [[1.739, 1.741], [1.739, 1.741], [1.739, 1.741]]}, "largest_move_in_the_slab_but_for_H_ang": {"N": 0.04}, "shortest_distance_to_its_periodic_images_ang": 9.75}, "parts_of_the_energy_eV": {"straining_the_slab": 0.0, "straining_the_adsorbate": 0.0, "joining_the_two_in_those_shapes": -0.36}, "rVV10's_term_within_the_whole_eV": -0.23, "bader_charges_e": {"net_on_the_adsorbate's_atoms": -0.01}, "dipole_of_the_free_adsorbate_debye": 0.0, "shift_of_the_vacuum_level_on_adsorption_eV": 0.03, "vibrations": {"about": "Harmonic and unscaled. The slab is fixed. Modes against the surface are rough, and those under 100 cm⁻¹ aren't listed.", "free_per_cm": [956, 953, 471, 455, 254, 254], "adsorbed_per_cm": [944, 943, 468, 438, 254, 254], "change_of_zero_point_energy_on_adsorption_eV": 0.01}, "structure": {"about": "In Å, from the slab's nearest atom, with z along the outward normal.", "cell_ang": [[12.503, 0.0, 0.0], [-6.251, 10.828, 0.0], [0.0, 0.0, 21.0]], "adsorbate": ["B 0.01 0.00 3.34", "Cl 1.73 -0.26 3.36", "Cl -1.08 -1.35 3.36", "Cl -0.61 1.63 3.36"], "nearest_atoms_of_the_slab": ["N 0.00 0.00 0.00", "N 2.50 0.00 -0.03", "N -1.25 2.17 -0.03", "N -1.25 -2.17 -0.03", "B 0.00 -1.45 -0.02", "B 1.25 0.72 -0.02", "B -1.25 0.72 -0.02", "B 0.00 2.89 -0.02", "B 2.50 -1.44 -0.02", "B -2.50 -1.44 -0.02", "N 1.25 2.17 -0.01", "N -2.50 0.00 -0.01", "N 1.25 -2.17 -0.01"]}}, "orbital_levels_from_the_vacuum_eV": {"about": "A thin slab's edges differ from a thick crystal's, and may be those of either face. An empty level within 1.2 eV of the vacuum is left out.", "r²SCAN+rVV10": {"clean_slab_over_the_whole_zone": {"highest_filled": -6.03}, "free_adsorbate": {"highest_filled": -8.0, "lowest_empty": -2.4}, "clean_slab_on_the_mesh": {"highest_filled": -6.44}, "with_the_adsorbate_on_the_mesh": {"highest_filled": -6.47, "lowest_empty": -2.4, "shares_of_those_on_the_adsorbate": [0.0, 0.96]}}, "HSE06": {"clean_slab_over_the_whole_zone": {"highest_filled": -6.57}, "free_adsorbate": {"highest_filled": -8.71, "lowest_empty": -2.19}, "clean_slab_on_the_mesh": {"highest_filled": -7.0}, "with_the_adsorbate_on_the_mesh": {"highest_filled": -7.04, "lowest_empty": -2.14, "shares_of_those_on_the_adsorbate": [0.0, 0.96]}}}, "runs_below": "They are those on the slab with its adsorbate, and any that ran out of memory. The references' had like inputs, and are left out with their warnings. The first steps were stopped after six on purpose, which the DFT code can call a failure.", "run_times": ["relaxations with a learned potential, and not DFT (54 atoms): 5 s on one shared H100.", "search for poses with the learned potential PET-MAD-S 1.6.0 and D3 (54 atoms): 409 s on 16 vCPUs (Intel Xeon).", "r²SCAN+rVV10 first steps from several poses in the DFT code, 3 runs (54 atoms): 105 to 171 s each on 8 vCPUs (AMD EPYC).", "r²SCAN+rVV10 relaxation, 3 runs (54 atoms): 20 to 24 s each on 8 vCPUs (AMD EPYC).", "r²SCAN+rVV10 forces at displaced structures, for vibrations, in the DFT code (54 atoms): 444 s on 8 vCPUs (AMD EPYC).", "r²SCAN+rVV10 single point, 2 runs (54 atoms): 59 to 100 s each on 8 vCPUs (AMD EPYC).", "rev-vdW-DF2 and RPBE single points (54 atoms): 24 s on 8 vCPUs (AMD EPYC).", "HSE06 single point (54 atoms): 15 s on one H200.", "ωB97M-V single point (54 atoms): 18 s on one H200."]}